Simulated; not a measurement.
{"formula": "AgNiF6", "space_group": "R-3", "property": "band gap", "method": {"name": "HSE06, without phonons or spin–orbit coupling", "program": "dft", "known_error": "In our tests on 44 magnetic insulators of 3d metals, HSE06 missed the measured gap, mostly an edge of absorption, by 0.7 eV on average, and was usually too wide."}, "notes": ["Whether the gap is direct is judged in the zone of the magnetic cell, which is twice as large as the crystal's primitive cell and folds its bands.", "HSE06 can hold up moments and open a false gap in a compound that is really a metal, as many with one d electron or a mixed valence are.", "The remaining notes are on the crystal's structure and ground state.", "r²SCAN+U can choose the wrong magnetic order, or give one to a crystal that really has none."], "caution": "The crystal's structure or ground state is in some doubt; see the notes after the results.", "values": {"band_gap_eV": 0.84, "gap_type": "direct", "least_direct_gap_eV": 0.84, "sizes_of_the_largest_moments_within_atomic_spheres_μB": {"Ni": 1.42, "Ag": 0.87, "F": 0.2}}, "structure": {"cell": {"a": 4.978, "c": 13.707}, "sites": [["Ag", "3a", 0, 0, 0], ["Ni", "3b", 0, 0, 0.5], ["F", "18f", 0.0247, 0.3693, 0.2453]], "relaxed_in": "r²SCAN+U (U = 2.4 eV on Ni)", "starting_structure": "a calculated one from the Alexandria database"}, "ground_state": {"method": "r²SCAN+U", "program": "dft", "energy_above_hull_meV_per_atom": 26, "band_gap_eV": 0.45, "magnetic_order": "ferrimagnetic", "kind_of_order_is_decided_in_this_method": false}, "notes_on_the_results": {"notes": ["Both edges belong to the minority spin.", "The remaining notes are on the crystal's structure and ground state.", "The magnetic order is undecided, since the states that were compared may fill their orbitals differently.", "In its magnetic order, a distortion shifts atoms by up to 0.06 Å, which is averaged out in the structure that is given."]}, "run_times": {"this_property": ["HSE06 single point with band energies, 2 runs (16 atoms, 60 k-points, bands at 7 k-points, spin-polarised): 94 s to 1.9 min each on 16 vCPUs (AMD EPYC).", "PBEsol+U single point, 6 runs (16 atoms, 18 k-points, spin-polarised): 9 to 18 s each on 4 vCPUs (AMD EPYC), summing to 85 s.", "PBEsol+U search for the lowest filling of the orbitals (16 atoms, 18 k-points, spin-polarised, light settings): 50 s on 4 vCPUs (AMD EPYC).", "Together these used 64 vCPU-minutes."]}}